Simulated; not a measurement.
{"formula": "K2AgCl2F2", "space_group": "Cmce", "property": "altermagnetism and spin splitting", "method": {"name": "r²SCAN", "program": "dft", "known_error": "Its classing of a given order agreed with a second analysis for all 137 antiferromagnets in our tests, so it is as sure as the calculated order and structure."}, "notes": ["These values belong to the calculated collinear order, which may well not be the real one, and another order would have others.", "The remaining notes are on the crystal's structure and ground state.", "r²SCAN can choose the wrong magnetic order, or give one to a crystal that really has none."], "caution": "The crystal's structure or ground state is in some doubt; see the notes after the results.", "structure": {"cell": {"a": 15.089, "b": 6.397, "c": 6.374}, "sites": [["K", "8d", 0.3772, 0, 0], ["Ag", "4a", 0, 0, 0], ["Cl", "8d", 0.1641, 0, 0], ["F", "8f", 0, 0.2126, 0.2539]], "relaxed_in": "r²SCAN", "starting_structure": "a calculated one, made by putting other elements into a structure from the Materials Project or the Crystallography Open Database and relaxing it with the learned potential PET-OMat"}, "values": {"is_altermagnet": false, "largest_spin_moment_within_a_sphere_μB": 0.49, "best_other_order_less_best_altermagnet_meV_per_magnetic_atom": -29}, "ground_state": {"method": "r²SCAN", "program": "dft", "energy_above_hull_meV_per_atom": 0, "magnetic_order": "antiferromagnetic", "kind_of_order_is_decided_in_this_method": false}, "notes_on_the_results": {"notes": ["In the calculated order, spins are parallel out to 6.40 Å, and opposed in all of the Ag–Ag pairs at 8.19 Å and in none at 9.03 Å. The real crystal's pattern can be another.", "It isn't an altermagnet, since a translation takes one spin's atoms to the other's, which makes the two spins' bands the same at every k-point. Of the orders that were searched, the best altermagnet lies 29 meV per Ag higher. That compares the best order of each sort on the structure and k-points of the search's rougher runs, and so leaves out what each gains by relaxing.", "The remaining notes are on the crystal's structure and ground state.", "The magnetic order is undecided, since the lowest states are too close to rank with confidence.", "The gap depends on the order: in r²SCAN and on the same k-points, another state, with a net moment of 1.0 μB per formula unit, has a gap that is 0.07 eV narrower.", "Without a U, the gap in r²SCAN of a compound with moments on an open d shell can be several times too narrow."]}}